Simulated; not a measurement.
{"formula": "Ca3RhAg", "space_group": "Fmmm", "property": "orbital make-up of the electronic states", "method": {"name": "r²SCAN, with Löwdin's projections of the states", "program": "our DFT code", "known_error": "In our tests on 61 crystals, our DFT code and VASP agreed within 0.05 eV on a centre and 1 point on a share nine times in ten, but another choice of orbitals often changes a share by 10 to 60% of itself, and typically moves a centre by 0.1 eV, or by 0.3 for an early metal's d and 0.7 for a metal's p."}, "notes": ["Our DFT code projects the states on free atoms' orbitals, made orthogonal by Löwdin's method, and our own script averages over energy, so counts and shares are approximate.", "A shell's centre is the mean energy of the middle 80% of its filled states, over all its element's atoms, and its marks are the means around their 10% and 90% points. Its count includes its share of the bonds, so a formally empty shell has one too.", "Energies are from the Fermi level, and states are counted down to −12 eV. A shell may have gaps between its marks, so its centre is a mean and needn't be a level. Weight in a distant band can pull a mark far out, and the centre too.", "Densities of states are of both spins, and are converged to about 5%, except beside narrow peaks and in dips. Those at the Fermi level are averaged over about 0.1 eV, so beside a steep edge they take in its tail.", "The empty d shell of Ca is projected on for the shares, and not for the counts.", "The d shell of Ca is wide enough to take in part of the neighbours' states, so its weight at the Fermi level can be too high."], "caution": "Some of these results are doubtful; see the notes after them.", "structure": {"cell": {"a": 6.478, "b": 9.93, "c": 16.067}, "sites": [["Ca", "8i", 0, 0, 0.1948], ["Ca", "16m", 0, 0.1846, 0.3911], ["Rh", "8f", 0.25, 0.25, 0.25], ["Ag", "8g", 0.2056, 0, 0]], "relaxed_in": "r²SCAN", "starting_structure": "a calculated one from the Alexandria database"}, "values": {"filled_shells": {"Rh 4d": {"electrons_per_atom": 9.0, "centre_eV": -1.84, "lower_mark_eV": -2.4, "upper_mark_eV": -1.1}, "Ag 4d": {"electrons_per_atom": 9.9, "centre_eV": -4.84, "lower_mark_eV": -5.4, "upper_mark_eV": -4.3}}, "states_at_the_fermi_level_per_eV_per_atom": 0.48, "mean_states_per_eV_per_atom_in_ranges_from_the_fermi_level": {"−1.5 to 0 eV": 0.61, "−0.3 to 0 eV": 0.49, "0 to 0.3 eV": 0.47, "0 to 1.5 eV": 0.61}, "shares_at_the_fermi_level_percent": {"Ca 3d": 49, "Rh 4d": 9, "Ag 4d": 1, "the rest": 42}, "states_at_the_fermi_level_per_eV_per_atom_of_its_element": {"Ca 3d": 0.39, "Rh 4d": 0.21, "Ag 4d": 0.024}}, "ground_state": {"method": "r²SCAN", "program": "our DFT code", "energy_above_hull_meV_per_atom": 26, "magnetic_order": "none"}, "notes_on_the_results": {"notes": ["Within 1.5 eV of the Fermi level the density of states, per eV and atom and averaged over about 0.1 eV, is highest (1.21) at the lower end of that range. Within 1.5 eV of the Fermi level it is lowest (0.41) at −0.40 eV.", "The rest of the states lies in shells that aren't named, such as most elements' outer s, or in no orbital, as between the atoms. At the Fermi level it is so large that the named shells are a poor description. Most metals' empty p shells aren't projected on, so their neighbours' counts and shares take in part of that weight."]}, "run_times": {"this_property": ["Our DFT code, r²SCAN single point with density of states, 2 runs (10 atoms, 7×7×7 k-mesh, 13×13×13 k-mesh for the density of states): 36 to 45 s each on 16 vCPUs (AMD EPYC).", "Of these, the runs added for the analysis of the shells (methods run: r²SCAN) used 9.6 vCPU-minutes.", "Of these, the runs added for the analysis of the Fermi level (methods run: r²SCAN) used 12 vCPU-minutes.", "A calculation may also rest on runs that weren't added for it."]}}